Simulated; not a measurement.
{"molecule": "SiS2", "what": "The cross section and rate for the ionisation of silicon disulfide by electrons, with its polarisability, in the gas", "formula": "S2Si", "about": "Each species is calculated as one molecule in vacuum, in its lowest form found. Molecules are chosen to fill series, and some have never been made.", "series": ["The ions of MS2, in the gas"], "method": {"structure": "The lowest form found of the neutral, a singlet, from starts that the learned potential OrbMol-v2 proposed. It was relaxed in ωB97X-D3(BJ), in PySCF.", "cross_section": "The binary-encounter-Bethe (BEB) model of Kim and Rudd (Phys. Rev. A 50, 3954), a formula with no fitted constant, on the binding and kinetic energies of Hartree–Fock orbitals from PySCF 2.15.1. Those are in def2-TZVP. The level with the largest share (96%) of the orbital that ωB97X-D3(BJ)'s ion lacks is moved to ωB97M-V's vertical ionisation energy, as is any that lies above that, and the others keep Hartree–Fock's energies, which are often too deep. The rates depend strongly on those levels, so they're rougher than the peak. It's the total over all the ions that a collision gives, but leaves out excitation followed by autoionisation. Orbitals of like energies are listed together. Atoms beyond Ne have that basis uncontracted, and SBKJC core potentials, after Huo and Kim (Chem. Phys. Lett. 319, 576). Ionisation from those cores is left out.", "on_G₀W₀'s_levels": "The same sum, on ωB97X-D3(BJ)'s orbitals in that basis, with their binding energies from PySCF's G₀W₀ (density-fitted, by analytic continuation), and with no level moved. Each estimates a band of the photoelectron spectrum, without spin–orbit coupling, though beyond about 20 eV a real band often breaks up into satellites. Levels that DFT puts deeper than 40 eV only keep DFT's energies, and are marked so. A level's make-up is Löwdin's, in the free atoms' orbitals.", "dipole_and_polarisability": "ωB97M-V without its VV10 term, in PySCF, with all electrons in x2c-TZVPPall and diffuse functions. The polarisability is the electronic part alone, from the dipole in small static fields."}, "checks_against_measurements": ["On 13 measured peak cross sections of main-group molecules (etchants, CO2 and halides of Si, Ga, Ge and Sn), BEB on Hartree–Fock's levels is off by a mean of 1.54 Å² (20.6%), and it misses the limits that were set beforehand (20% in values, 50% in their differences, and 85% of those with the right sign). Its mean signed error is -9.8%, and its largest is 3.71 Å². Its differences between related molecules are 38% off, and 10 of the 11 that are clearly not zero have the right sign. On those 13, BEB on G₀W₀'s levels is off by 22.7%, and misses the limits too. On 7 more (alcohols, oxides of nitrogen and C2H2), which are too few to judge, the two are off by 12.5% and 20.6%, or 16.1% and 19.5% with a rough value for SiMe4.", "The rates, and the cross sections away from the peak, aren't checked.", "On 240 measured photoelectron bands up to 20 eV, of 50 small closed-shell molecules with no metal (matched in order), G₀W₀ is off by a mean of 0.24 eV (1.6%) and at most 1.0 eV, which passes the limit of 3% that was set beforehand. On 58 measured first bands of closed shells, many with heavy atoms, G₀W₀ is off by a mean of 0.15 eV (1.3%) and at most 0.5 eV, which passes the limit of 3% that was set beforehand. Radicals' aren't checked.", "On 16 measured polarisabilities (of hydrides, halides, three metallocenes and OsO4), ωB97M-V is off by a mean of 0.31 Å³ (3.6%), which passes the limit of 6% that was set beforehand, as do its trends. It had no case like this one, so this counts as unchecked."], "vertical_ionisation_energy_eV": {"ωB97M-V": 10.33, "PBE0-D3(BJ)": 10.19, "r²SCAN-D4": 10.14, "B2GP-PLYP-D3(BJ)": 10.32, "CCSD(T)": 10.33}, "Hartree–Fock_orbitals_[binding_eV,kinetic_eV,electrons]": [[10.6, 18.1, 4, "moved to the ionisation energy"], [12.1, 15.1, 4], [13.3, 19.6, 2], [16.2, 15.3, 2], [25.8, 12.1, 2], [27.1, 10.4, 2]], "BEB_cross_section_Å²": {"12 eV": 0.558, "15 eV": 2.32, "20 eV": 5.0, "30 eV": 8.06, "50 eV": 10.0, "70 eV": 10.0, "100 eV": 9.27, "200 eV": 6.83, "500 eV": 3.77, "1000 eV": 2.23}, "its_peak": {"eV": 59, "Å²": 10.1}, "BEB_rate_coefficient_for_Maxwellian_electrons_m³_per_s": {"kT = 2 eV": {"value": 3.4e-16, "with_the_methods'_highest_and_lowest_ionisation_energies": [3.4e-16, 3.8e-16]}, "kT = 3 eV": {"value": 2.8e-15, "with_the_methods'_highest_and_lowest_ionisation_energies": [2.8e-15, 3e-15]}, "kT = 5 eV": {"value": 1.8e-14, "with_the_methods'_highest_and_lowest_ionisation_energies": [1.8e-14, 1.8e-14]}, "kT = 10 eV": {"value": 8.3e-14, "with_the_methods'_highest_and_lowest_ionisation_energies": [8.3e-14, 8.5e-14]}}, "on_G₀W₀'s_levels": {"G₀W₀_levels_[binding_eV,kinetic_eV,electrons,make-up]": [[10.4, 18.5, 4, "97% S 3p"], [11.7, 15.1, 4, "65% S 3p, 32% Si 3p"], [12.8, 19.8, 2, "79% S 3p"], [15.3, 15.2, 2, "51% S 3p, 26% S 3s"], [22.0, 12.3, 2, "67% S 3s, 31% Si 3p"], [23.1, 10.4, 2, "67% S 3s, 27% Si 3s"]], "BEB_cross_section_Å²": {"12 eV": 0.581, "15 eV": 2.48, "20 eV": 5.3, "30 eV": 8.64, "50 eV": 10.7, "70 eV": 10.6, "100 eV": 9.8, "200 eV": 7.18, "500 eV": 3.96, "1000 eV": 2.34}, "its_peak": {"eV": 58, "Å²": 10.8}, "BEB_rate_coefficient_for_Maxwellian_electrons_m³_per_s": {"kT = 2 eV": 3.6e-16, "kT = 3 eV": 3e-15, "kT = 5 eV": 1.9e-14, "kT = 10 eV": 8.9e-14}, "agreement": "Its first level, at 10.41 eV, is 1% above ωB97M-V's vertical ionisation energy without its spin–orbit shift. Its peak is 6% above that on Hartree–Fock's levels, and its rate at kT = 3 eV is 6% above theirs."}, "in_ωB97M-V": {"dipole_moment_D": 0.0, "mean_polarisability_Å³": 10.3}, "atoms_in_ωB97X-D3(BJ)_Å": "Si 0.000 0.000 0.000; S -1.127 -1.499 -0.348; S 1.127 1.499 0.348", "run_times": ["ωB97X-D3(BJ) relaxations of a neutral species, with its vibrations, and its single points in four functionals and with spin–orbit coupling, and its ions at that structure, its Hartree–Fock orbitals and its dipole in small fields, in PySCF (3 atoms): 77 s on 4 vCPUs (AMD EPYC).", "ωB97X-D3(BJ) single points of a neutral and its cation, with the neutral's Hartree–Fock orbitals and G0W0 levels, in PySCF (3 atoms): 12 s on 4 vCPUs (AMD EPYC)."]}